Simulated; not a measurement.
{"formula": "BiInO3", "space_group": "Pcca", "property": "relaxed structure and formation energy", "method": {"name": "r²SCAN", "program": "dft", "known_error": "On oxides and halides in our tests, it missed measured formation enthalpies by 0.07 eV per atom and volumes by 1% on average. Its competing phases and elements may have used any of our builds. Put on one zero, their energies agreed within 0.13 meV per atom in nine of ten, but about one magnetic run in fifty ended in another state."}, "notes": ["A learned potential took the relaxation's first steps, and DFT finished it. No distortion of lower symmetry was looked for, except any that an order of spins or orbitals brings, so the crystal may be unstable against one.", "The values with spin–orbit coupling rest on a further run, with no atom moved. All the others leave it out. In our tests on four compounds of Pb, formation energies lay 0.12 eV per atom below measured enthalpies on average without the coupling, and 0.03 below with it.", "The hull is built from a list of measured and predicted phases of these elements, in the same method. Most of those were relaxed by a learned potential and then loosely by DFT, which in a few left the potential's cell as it was.", "Without spin–orbit coupling, which lowers free atoms of Tl, Pb, Bi and Po, the cohesive energy is too high.", "A label such as O1 counts that element's sites, in the structure's order.", "The formation energy is relative to rhombohedral Bi, tetragonal In and O₂ molecules.", "The gap of an oxide of Zn, Cd, In or tetravalent Sn in r²SCAN is often half the real one.", "With spin–orbit coupling a gap in r²SCAN is usually too narrow, so it needn't be nearer the real one than the gap without."], "structure": {"cell": {"a": 5.505, "b": 5.458, "c": 10.388}, "sites": [["Bi", "4d", 0.25, 0, 0.1107], ["In", "4e", 0.25, 0.5, 0.3727], ["O", "4c", 0, 0.3342, 0.25], ["O", "8f", 0.059, 0.2286, 0.9669]], "relaxed_in": "r²SCAN", "before_relaxation": {"source": "a calculated one from the Alexandria database", "space_group": "Pcca", "cell": {"a": 5.592, "b": 5.506, "c": 10.574}, "sites": [["Bi", "4d", 0.25, 0, 0.1087], ["In", "4e", 0.25, 0.5, 0.3697], ["O", "4c", 0, 0.3243, 0.25], ["O", "8f", 0.0612, 0.2292, 0.9643]]}}, "values": {"formation_energy_eV_per_atom": -1.497, "energy_above_hull_meV_per_atom": 70, "cohesive_energy_eV_per_atom": 4.14, "band_gap_eV": 1.86, "gap_is_direct": true, "least_direct_gap_eV": 1.86, "density_g_per_cm3": 7.91, "volume_Å3_per_atom": 15.61, "magnetic_order": "none", "formation_energy_with_spin_orbit_eV_per_atom": -1.405, "band_gap_with_spin_orbit_eV": 1.74, "least_direct_gap_with_spin_orbit_eV": 1.74, "dimensions_of_bonding": 3, "is_polar": false, "nearest_neighbours_Å": {"In–O": 2.06, "Bi–O": 2.21}, "neighbours": {"Bi": "6 O (2 at 2.21, 2 at 2.26 and 2 at 2.70 Å)", "In": "6 O (2 at 2.06, 2 at 2.08 and 2 at 2.80 Å) [InO₄ tetrahedron, angles 105 to 123°]", "O1": "2 In at 2.08 Å (128° apart) and 2 Bi at 2.70 Å", "O2": "2 In at 2.06 and 2.80 Å and 2 Bi at 2.21 and 2.26 Å"}, "shortest_distances_of_other_pairs_Å": {"Bi–Bi": 3.59, "Bi–In": 3.68, "In–In": 3.75}, "lowest_mixture_of_other_formulas": [{"formula": "Bi2O3", "space_group": "P2_1/c", "share_of_atoms": 0.5, "formation_energy_eV_per_atom": -1.284, "structure_is_from": "the Materials Project"}, {"formula": "In2O3", "space_group": "Ia-3", "share_of_atoms": 0.5, "formation_energy_eV_per_atom": -1.851, "structure_is_from": "the Materials Project"}], "energy_above_that_mixture_meV_per_atom": 70}, "measured": ["Measured on InBiO3 (Pna21): volume 13.99 Å³/atom (diffraction)."], "notes_on_the_results": {"notes": ["Through its 6 O, Bi shares edges with 2 Bi and 4 In, and corners with 2 Bi (Bi–O–Bi 95°) and 4 In. Through its 6 O, In shares edges with 4 Bi and 2 In, and corners with 4 Bi and 2 In (In–O–In 128°).", "Another structure of this formula, one from the Materials Project in space group Pna2_1, lies 42 meV per atom below the crystal. That structure has a formation energy of −1.539 eV per atom and 14.1 Å³ per atom, and is listed with 20 atoms in its primitive cell. On its own mesh of k-points, that structure's gap is 3.5 eV in r²SCAN. The Materials Project or the COD lists a sample in that space group.", "The relaxed crystal is itself among the listed phases, one built by analogy with a form of BiGaO₃.", "No moments survive from a start with parallel spins.", "The band gap is direct, at the zone-boundary point k = (0, 0.5, 0). Here k is in the reciprocal axes of the conventional cell."]}, "run_times": {"relaxation_and_ground_state": ["The learned potential PET-MAD, first guess at the structure, which DFT may not use (20 atoms): 16 s on 4 vCPUs (AMD EPYC).", "r²SCAN single point, 3 runs (20 atoms): from 9 s (18 k-points) to 28 s (144 k-points) on 4 vCPUs (AMD EPYC), summing to 54 s.", "r²SCAN relaxation (20 atoms, 36 k-points, 6 steps): 10 s on 16 vCPUs (AMD EPYC).", "r²SCAN single point with band energies (20 atoms, 36 k-points, bands at 72 k-points): 11 s on 16 vCPUs (AMD EPYC).", "r²SCAN single point with band energies (20 atoms, 36 k-points, bands at 11 k-points): 15 s on 4 vCPUs (AMD EPYC).", "r²SCAN+SOC single point with band energies, 2 runs (20 atoms, 18 k-points): 16 s (bands at 13 k-points) and 18 s (with a search for the band edges over many further k-points) on 16 vCPUs (AMD EPYC).", "Together these used 20 vCPU-minutes."]}}